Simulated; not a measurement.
{"formula": "LaMnRuGe2", "space_group": "I-4m2", "property": "relaxed structure and formation energy", "method": {"name": "r²SCAN", "program": "dft", "known_error": "On magnetic metals in our tests, it missed measured formation enthalpies by 0.08 eV per atom and volumes by 2% on average. Its competing phases and elements may have used one too. Put on one zero, their energies agreed within 0.13 meV per atom in nine of ten, but about one magnetic run in fifty ended in another state."}, "notes": ["A learned potential took the relaxation's first steps, and DFT finished it. No distortion of lower symmetry was looked for, except any that an order of spins or orbitals brings, so the crystal may be unstable against one.", "The hull is built from a list of measured and predicted phases of these elements, in the same method. Most of those were relaxed by a learned potential and then loosely by DFT, which in a few left the potential's cell as it was.", "In our tests the cohesive energies of 22 transition metals missed by 0.4 eV per atom on average, and a compound carries its elements' errors in proportion.", "The states at the Fermi level are averaged over about 0.1 eV.", "Our list of phases has no other structure of this formula, so none was compared.", "r²SCAN can give a metal moments that are too large, or that the real one lacks, and can choose the wrong order."], "values": {"formation_energy_eV_per_atom": -0.679, "energy_above_hull_meV_per_atom": 17, "cohesive_energy_eV_per_atom": 4.92, "band_gap_eV": 0.0, "states_at_fermi_level_per_eV_per_atom": 0.33, "unenhanced_sommerfeld_coefficient_mJ_per_K2_per_mol_of_atoms": 0.77, "density_g_per_cm3": 7.76, "volume_Å3_per_atom": 18.84, "magnetic_order": "ferromagnetic", "kind_of_order_is_decided_in_this_method": true, "net_moment_μB_per_formula_unit": 2.81, "dimensions_of_bonding": 3, "is_polar": false, "nearest_neighbours_Å": {"Mn–Ge": 2.49, "Ru–Ge": 2.49, "La–Ge": 3.23}, "neighbours": {"La": "8 Ge at 3.23 Å, 4 Mn at 3.44 Å and 4 Ru at 3.44 Å", "Mn": "4 Ge at 2.49 Å, 4 Ru at 2.93 Å and 4 La at 3.44 Å", "Ru": "4 Ge at 2.49 Å, 4 Mn at 2.93 Å and 4 La at 3.44 Å", "Ge": "2 Mn at 2.49 Å, 2 Ru at 2.49 Å, 1 Ge at 2.74 Å and 4 La at 3.23 Å"}, "lowest_mixture_of_other_formulas": [{"formula": "LaMn2Ge2", "space_group": "I4/mmm", "share_of_atoms": 0.5, "formation_energy_eV_per_atom": -0.653, "structure_is_from": "the Materials Project"}, {"formula": "LaRu2Ge2", "space_group": "I4/mmm", "share_of_atoms": 0.5, "formation_energy_eV_per_atom": -0.738, "structure_is_from": "the Materials Project"}], "energy_above_that_mixture_meV_per_atom": 17}, "structure": {"cell": {"a": 4.141, "c": 10.987}, "sites": [["La", "2a", 0, 0, 0], ["Mn", "2c", 0, 0.5, 0.25], ["Ru", "2d", 0, 0.5, 0.75], ["Ge", "4e", 0, 0, 0.3752]], "relaxed_in": "r²SCAN", "before_relaxation": {"source": "a calculated one from the Open Quantum Materials Database", "space_group": "I-4m2", "cell": {"a": 4.137, "c": 10.98}, "sites": [["La", "2a", 0, 0, 0], ["Mn", "2c", 0, 0.5, 0.25], ["Ru", "2d", 0, 0.5, 0.75], ["Ge", "4e", 0, 0, 0.3745]]}}, "notes_on_the_results": {"notes": ["The formation energy is relative to double hcp La, antiferromagnetic δ-Mn (lower in r²SCAN than its usual form), hcp Ru and diamond Ge."]}, "run_times": {"relaxation_and_ground_state": ["The learned potential PET-OMat, first guess at the structure, which DFT may not use (5 atoms): 11 s on 4 vCPUs (AMD EPYC).", "r²SCAN single point, 8 runs (spin-polarised): from 10 s (5 atoms, 128 k-points) to 65 s (10 atoms, 432 k-points) on 4 vCPUs (AMD EPYC), summing to 4.6 min.", "r²SCAN single point, 3 runs (spin-polarised): from 16 s (20 atoms, 128 k-points, light settings) to 38 s (20 atoms, 288 k-points) on 16 vCPUs (AMD EPYC), summing to 72 s.", "r²SCAN relaxation (5 atoms, 400 k-points, spin-polarised, 5 steps): 24 s on 4 vCPUs (AMD EPYC).", "r²SCAN relaxation, 2 runs (spin-polarised, 4 steps): 19 s (10 atoms, 196 k-points) and 29 s (20 atoms, 98 k-points) on 16 vCPUs (AMD EPYC).", "r²SCAN single point with band energies (5 atoms, 1,152 k-points, bands at 187 k-points, spin-polarised): 21 s on 16 vCPUs (AMD EPYC).", "Together these used 58 vCPU-minutes."]}}